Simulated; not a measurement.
{"formula": "Sn2TeS3", "space_group": "C2/m", "property": "orbital make-up of the electronic states", "method": {"name": "r²SCAN+rVV10, with Löwdin's projections of the states", "program": "our DFT code", "known_error": "In our tests on 61 crystals, our DFT code and VASP agreed within 0.05 eV on a centre and 1 point on a share nine times in ten, but another choice of orbitals often changes a share by 10 to 60% of itself, and typically moves a centre by 0.1 eV, or by 0.3 for an early metal's d and 0.7 for a metal's p."}, "notes": ["Our DFT code projects the states on free atoms' orbitals, made orthogonal by Löwdin's method, and our own script averages over energy, so counts and shares are approximate.", "A shell's centre is the mean energy of the middle 80% of its filled states, over all its element's atoms, and its marks are the means around their 10% and 90% points. Its count includes its share of the bonds, so a formally empty shell has one too.", "Energies are from the valence-band top, and states are counted down to −17 eV. A shell may have gaps between its marks, so its centre is a mean and needn't be a level. Weight in a distant band can pull a mark far out, and the centre too.", "The shares of the highest filled and the lowest empty state are means over any states that are degenerate with them. Those within 0.3 eV can differ, since a flatter band nearby can outweigh that state.", "The rest of the states lies in shells that aren't named, such as most elements' outer s, or in no orbital, as between the atoms.", "These states are calculated without spin–orbit coupling, which would split Sn 5p and Te 5p.", "The remaining notes are on the crystal's structure and ground state.", "Without spin–orbit coupling, a narrow gap in r²SCAN+rVV10 of a compound of Sb, Te, Hg or Tl can be too wide as well as too narrow."], "caution": "The crystal's structure or ground state is in some doubt; see the notes after the results.", "values": {"filled_shells": {"Sn 5s": {"electrons_per_atom": 1.2, "centre_eV": -7.79, "lower_mark_eV": -13.5, "upper_mark_eV": -5.2}, "Sn 5p": {"electrons_per_atom": 2.1, "centre_eV": null, "lower_mark_eV": null, "upper_mark_eV": -1.9}, "Te 5s": {"electrons_per_atom": 1.8, "centre_eV": -10.28, "lower_mark_eV": -11.3, "upper_mark_eV": -5.3}, "Te 5p": {"electrons_per_atom": 4.2, "centre_eV": -1.79, "lower_mark_eV": -5.2, "upper_mark_eV": -0.3}, "S 3p": {"electrons_per_atom": 4.6, "centre_eV": -2.51, "lower_mark_eV": -5.7, "upper_mark_eV": -0.7}}, "shares_within_0.3_eV_of_the_valence_band_top_percent": {"Te 5p": 52, "S 3p": 43, "Sn 5p": 2, "the rest": 2}, "shares_within_0.3_eV_of_the_conduction_band_bottom_percent": {"Sn 5s": 35, "S 3p": 33, "Te 5p": 23, "Sn 5p": 1, "the rest": 7}, "shares_of_the_highest_filled_state_percent": {"Te 5p": 51, "S 3p": 46, "Sn 5p": 1, "the rest": 2}, "shares_of_the_lowest_empty_state_percent": {"Sn 5s": 36, "S 3p": 29, "Te 5p": 26, "Sn 5p": 1, "the rest": 8}}, "structure": {"cell": {"a": 12.514, "b": 7.539, "c": 9.026, "beta": 133.59}, "sites": [["Sn", "4g", 0, 0.2456, 0], ["Sn", "4i", 0.2509, 0, 0.4963], ["Te", "4i", 0.4339, 0, 0.1658], ["S", "4i", 0.0287, 0, 0.8306], ["S", "8j", 0.2196, 0.2469, 0.6673]], "relaxed_in": "r²SCAN+rVV10", "starting_structure": "a calculated one from the Open Quantum Materials Database"}, "ground_state": {"method": "r²SCAN+rVV10", "program": "our DFT code", "energy_above_hull_meV_per_atom": 40, "magnetic_order": "none"}, "notes_on_the_results": {"notes": ["Part of Sn 5p lies far down, among the s bands, which pull its lower mark down to −12.9 eV, and can pull its centre too, which comes out at −5.55 eV, so neither is given as a value.", "The remaining notes are on the crystal's structure and ground state.", "The crystal's relaxation moved far from the starting structure.", "The crystal's relaxation began in space group P-1 with 12 atoms in the primitive cell, and ended within 0.03 Å of the higher symmetry of space group C2/m."]}, "run_times": {"this_property": ["Our DFT code, r²SCAN+rVV10 single point with density of states (12 atoms, 5×5×5 k-mesh, 900-point k-mesh for the density of states): 61 s on 16 vCPUs (AMD EPYC)."]}}